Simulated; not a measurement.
{"formula": "EuVO4", "space_group": "I4_1/amd", "property": "a calculation that gave no result", "of": "the paramagnet's gap, local moments and mass enhancement, from its d electrons' repulsion", "method": {"name": "DFT+DMFT, starting from the crystal as relaxed in r²SCAN", "program": "Quantum ESPRESSO 7.5", "settings": {"double_counting": "following", "bands": "pbesol", "kelvin": 600, "anion_u": true}, "in_general": "Dynamical mean-field theory solves open d shells' density–density repulsion by quantum Monte Carlo, without magnetic order, spin–orbit coupling or correlations between atoms. It starts from DFT, with a fixed U lowering anions' p levels. U is from linear response (±0.5 eV), and J 70% of the atom's. Gaps are mostly within 1 eV of measurement (Fe₂O₃'s is nearly doubled), γ within about threefold. Some Mott insulators stay metallic. This calculation starts from PBEsol's bands. In our tests its gaps on r²SCAN's and PBEsol's bands differed by up to about 0.8 eV, either way. On r²SCAN's its γ was lower in 9 of 10 metals, typically by 15%, and so further below measurement in 8. On r²SCAN's bands over a third of the high-spin oxides of Mn, Fe and Co didn't settle, and so got no values. On PBEsol's, the fluoride MnF₂'s gap is 2 to 4 eV too narrow. Quantum ESPRESSO gives the bands and U. TRIQS gives the orbitals and lattice sums, and w2dynamics the Monte Carlo, which TRIQS repeats. Our own scripts run the loop, fit the self-energy, and derive gaps, masses and γ."}, "notes": ["Its times may leave out other runs that it had begun."], "structure": {"origin_choice": 2, "cell": {"a": 7.247, "c": 6.36}, "sites": [["Eu", "4a", 0, 0.75, 0.125], ["V", "4b", 0, 0.25, 0.375], ["O", "16h", 0, 0.0685, 0.2036]], "relaxed_in": "r²SCAN", "starting_structure": "a calculated one from the Materials Project"}, "notes_on_the_results": {"notes": ["In PBEsol without spin, the d shell of V has under 0.25 states in the nearest 1.5 eV of the filled bands or of the empty ones. That is this method's cut-off, so it finds no open shell to correlate. Eu is taken as trivalent, as its moment in the ground state suggests, and Sm's pseudopotential, which has no 4f levels, stands in for it."]}, "run_times": {"this_calculation": ["Quantum ESPRESSO, PBEsol ground state with its orbital projections (12 atoms): 16 s on 16 vCPUs (AMD EPYC)."]}}